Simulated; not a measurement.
{"formula": "BaAg2As2", "space_group": "I4/mmm", "property": "relaxed structure and formation energy", "method": {"name": "r²SCAN", "program": "dft", "known_error": "On compounds other than oxides and halides in our tests, it missed measured formation enthalpies by 0.06 eV per atom and volumes by 1.6% on average. Its competing phases and elements may have used any of our builds. Put on one zero, their energies agreed within 0.13 meV per atom in nine of ten, but about one magnetic run in fifty ended in another state."}, "notes": ["The hull is built from a list of measured and predicted phases of these elements, in the same method. Most of those were relaxed by a learned potential and then loosely by DFT, which in a few left the potential's cell as it was.", "In our tests the cohesive energies of 22 transition metals missed by 0.4 eV per atom on average, and a compound carries its elements' errors in proportion.", "The states at the Fermi level are averaged over about 0.1 eV.", "The formation energy is relative to bcc Ba, fcc Ag and black As (not its usual form).", "Our list of phases has no other structure of this formula, so none was compared."], "caution": "Some of these results are doubtful; see the notes after them.", "structure": {"cell": {"a": 4.574, "c": 11.255}, "sites": [["Ba", "2a", 0, 0, 0], ["Ag", "4d", 0, 0.5, 0.25], ["As", "4e", 0, 0, 0.3844]], "relaxed_in": "r²SCAN", "before_relaxation": {"source": "a measured one from the Crystallography Open Database", "space_group": "I4/mmm", "cell": {"a": 4.603, "c": 10.867}, "sites": [["Ba", "2a", 0, 0, 0], ["Ag", "4d", 0, 0.5, 0.25], ["As", "4e", 0, 0, 0.3842]]}}, "values": {"formation_energy_eV_per_atom": -0.579, "energy_above_hull_meV_per_atom": 17, "cohesive_energy_eV_per_atom": 3.28, "band_gap_eV": 0.0, "states_at_fermi_level_per_eV_per_atom": 0.31, "unenhanced_sommerfeld_coefficient_mJ_per_K2_per_mol_of_atoms": 0.73, "density_g_per_cm3": 7.09, "volume_Å3_per_atom": 23.55, "magnetic_order": "none", "dimensions_of_bonding": 3, "is_polar": false, "nearest_neighbours_Å": {"As–As": 2.6, "Ag–As": 2.74, "Ba–As": 3.49}, "neighbours": {"Ba": "8 As at 3.49 Å", "Ag": "4 As at 2.74 Å and 4 Ag at 3.23 Å [AgAs₄ tetrahedron]", "As": "1 As at 2.60 Å, 4 Ag at 2.74 Å and 4 Ba at 3.49 Å"}, "shortest_distances_of_other_pairs_Å": {"Ba–Ag": 3.63}, "lowest_mixture_of_other_formulas": [{"formula": "BaAs3", "space_group": "C2/m", "share_of_atoms": 0.4, "formation_energy_eV_per_atom": -0.78, "structure_is_from": "the Materials Project"}, {"formula": "BaAgAs", "space_group": "P6_3/mmc", "share_of_atoms": 0.3, "formation_energy_eV_per_atom": -0.946, "structure_is_from": "the Materials Project"}, {"formula": "Ag", "share_of_atoms": 0.3}], "energy_above_that_mixture_meV_per_atom": 17}, "measured": ["Measured at 295 K: a = 4.603 Å and c = 10.867 Å (Stoyko et al., Journal of Solid State Chemistry, 2012; COD 1562922). The relaxed volume is 2.3% larger. In the measured cell, the relaxed fractional coordinates put every atom within 0.01 Å of its measured place.", "Measured: volume 23.02 Å³/atom (295 K, diffraction)."], "notes_on_the_results": {"notes": ["A learned potential took the relaxation's first steps, and DFT finished it. Its relaxation looked for no distortion of lower symmetry, except any that an order of spins or orbitals brings. A separate calculation of its harmonic phonons, in the same method, gave an imaginary mode. That may mean that the crystal would distort at 0 K, but in a metal or a magnet it can also be only an error of that calculation. These values are for the structure as given.", "Through its 8 As, Ba shares faces with 4 Ba, edges with 4 Ba and 8 Ag, and corners with 16 Ag. Through its 4 As, Ag shares edges with 4 Ba and 4 Ag, and corners with 8 Ba and 4 Ag (Ag–As–Ag 113°).", "The relaxed crystal is itself among the listed phases, and the Materials Project or the COD lists a sample in its space group.", "No lower state came from starting with parallel spins."]}, "run_times": {"relaxation_and_ground_state": ["r²SCAN single point, 5 runs (5 atoms): from 5 s (256 k-points, light settings) to 8 s (864 k-points) on 4 vCPUs (AMD EPYC), summing to 31 s.", "r²SCAN relaxation (5 atoms, 400 k-points, 4 steps): 7 s on 4 vCPUs (AMD EPYC).", "r²SCAN single point with band energies (5 atoms, 400 k-points, bands at 153 k-points): 10 s on 4 vCPUs (AMD EPYC).", "Together these used 3.2 vCPU-minutes."]}}